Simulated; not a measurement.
{"formula": "YbMnO3", "space_group": "P6_3cm", "property": "electric field gradients and quadrupole couplings", "method": {"name": "r²SCAN+U (U = 1.7 eV on Mn)", "program": "dft", "known_error": "In our tests on 74 crystals, none a known magnet or with a U, 83 quadrupole couplings lay typically 10% from the measured ones, but small ones can be far off, and in four salts with nearly degenerate d orbitals Fe's Mössbauer splittings were mostly 1.6 to 3 times too large."}, "notes": ["The gradients are for atoms at rest. Vzz is the tensor's principal value of largest size. A coupling is the size of eQVzz/h, for the isotope's tabulated quadrupole moment Q (Stone, IAEA, INDC(NDS)-0833, 2021). A site's number counts its element's sites in the structure's order.", "Spin–orbit coupling is left out, which can move the gradients at and beside Yb. In our tests it moved some heavy elements' by next to nothing, and Bi's in Bi₂Se₃ by over half.", "The remaining notes are on the crystal's structure and ground state.", "r²SCAN binds trivalent Yb too weakly, by about 0.6 eV for each Yb atom beyond its usual error, and divalent YbCl₂ by 0.4, in our tests against measurement. It also puts Yb's filled 4f levels too high, which narrows the gap of a compound of divalent Yb or closes it.", "Beside the open 4f shell of trivalent Ce, Eu or Yb, the gap in r²SCAN+U usually opens at the 4f levels, and was 4 to 8 times too narrow in our tests on five oxides.", "With spin–orbit coupling a gap in r²SCAN+U is usually too narrow, so it needn't be nearer the real one than the gap without.", "r²SCAN+U can choose the wrong magnetic order, or give one to a crystal that really has none."], "caution": "Some of these results are doubtful; see the notes after them.", "values": {"sites": {"Yb1": {"Vzz_1e21_V_per_m2": null}, "Yb2": {"Vzz_1e21_V_per_m2": null}, "Mn": {"Vzz_1e21_V_per_m2": 1.53, "asymmetry": 0.12, "isotope": "55Mn", "quadrupole_coupling_size_MHz": 12.2, "highest_NQR_line_MHz": 3.66}, "O1": {"Vzz_1e21_V_per_m2": -6.71, "asymmetry": 0.02, "isotope": "17O", "quadrupole_coupling_size_MHz": 4.15, "highest_NQR_line_MHz": 1.25}, "O2": {"Vzz_1e21_V_per_m2": -6.35, "asymmetry": 0.03, "isotope": "17O", "quadrupole_coupling_size_MHz": 3.93, "highest_NQR_line_MHz": 1.18}, "O3": {"Vzz_1e21_V_per_m2": 4.39, "asymmetry": 0.08, "isotope": "17O", "quadrupole_coupling_size_MHz": 2.72, "highest_NQR_line_MHz": 0.814}, "O4": {"Vzz_1e21_V_per_m2": 4.63, "asymmetry": 0.04, "isotope": "17O", "quadrupole_coupling_size_MHz": 2.87, "highest_NQR_line_MHz": 0.859}}}, "structure": {"cell": {"a": 6.062, "c": 11.353}, "sites": [["Yb", "2a", 0, 0, 0], ["Yb", "4b", "1/3", "2/3", 0.0423], ["Mn", "6c", 0.3336, 0, 0.2744], ["O", "2a", 0, 0, 0.2989], ["O", "4b", "1/3", "2/3", 0.2543], ["O", "6c", 0.3066, 0, 0.1097], ["O", "6c", 0.3596, 0, 0.439]], "relaxed_in": "r²SCAN+U (U = 1.7 eV on Mn)", "starting_structure": "a measured one from the Crystallography Open Database"}, "ground_state": {"method": "r²SCAN+U", "program": "dft", "energy_above_hull_meV_per_atom": 0, "magnetic_order": "ferrimagnetic", "kind_of_order_is_decided_in_this_method": false}, "notes_on_the_results": {"notes": ["In 10²¹ V/m², Vzz comes out as +0.65 (asymmetry 0.76) at Yb1 and +11.3 (asymmetry 0.03) at Yb2. That isn't given as a value, since the f shell may be partly filled, and this calculation can't be relied on for which of its orbitals are filled.", "Among the atoms of Mn, Vzz lies along 6 different directions.", "By Löwdin's projections, Mn's d orbitals hold 5.06 electrons, and dxy + dx²−y² − (dxz + dyz)/2 − dz² is +0.34, with z along the axis of Vzz. These counts move charge from anions to cations, so they compare only between sites with like neighbours, and to about 0.03 electron. A positive imbalance makes Vzz more positive, but uneven p orbitals, which aren't counted, often outweigh it.", "The gradients are those of the magnetic state, whose order, uneven filling of the orbitals or slight distortion can give a site a gradient or an asymmetry that the structure's symmetry forbids. Where it makes a site's atoms differ, the largest is given. Vzz runs from +1.06 to +1.53 at Mn and from +4.47 to +4.63 at O4. An NQR line leaves out the hyperfine field of that order, which would split it.", "The remaining notes are on the crystal's structure and ground state.", "The magnetic order is undecided, since the lowest states are too close to rank with confidence.", "The electrons with a U may settle in several states, and this is the lowest that a search found in this cell.", "The ground state's band edges weren't searched for again with spin–orbit coupling, so its gap with that may be too wide."]}, "run_times": {"this_property": ["r²SCAN+U single point with electric field gradients (30 atoms, 108 k-points, spin-polarised): 5.7 min on 16 vCPUs (Intel Xeon).", "r²SCAN+U single point (30 atoms, 108 k-points, spin-polarised): 6.6 min on 16 vCPUs (Intel Xeon).", "Together these used 3.3 vCPU-hours."]}}